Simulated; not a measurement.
{"formula": "RbPdAlF6", "space_group": "Pnma", "property": "lattice thermal conductivity", "of": {"temperature_K": 300}, "method": {"name": "the phonons' Boltzmann equation with three-phonon, four-phonon and isotope scattering but none by spins, and wave-like tunnelling between branches, on forces from r²SCAN", "program": "The DFT code, phono3py 4.13 and FourPhonon 1.3, with our own scripts for the force constants", "known_error": "In our test of r²SCAN near 300 K on 7 crystals with such strongly damped phonons, it was typically a factor of 1.4 from the measured value, and mostly too low. None of those was a metal or a magnet, or held hydrogen."}, "notes": ["The crystal is taken as perfectly ordered, and any mixing of its elements on one kind of site, as in a solid solution, would usually lower the conductivity, and greatly if their masses differ widely.", "The conductivity is a mean over directions, for the perfect lattice as it is at 0 K, whether or not that survives to this temperature.", "The force constants were fitted to the forces in 40 randomly displaced supercells, with Born charges found by perturbation theory with PBEsol+U, on the crystal as relaxed in that, with a U of 3.5 eV on Pd.", "The forces are those of the antiferromagnetic state that was calculated, at 0 K. Heat that the spins carry is left out, and so is their scattering of phonons. That scattering would lower the lattice's part, above all where the spins are disordered. In our test at 300 K, MnF₂, MnO and MnTe, and NiO and Fe₂O₃ with a U, came out at 0.7 to 1.4 times their measured conductivities, but Cr₂O₃ at 3.4 times.", "The strongest bonds set the cubic forces' share, which says little of a loosely held atom.", "The carriers' medians are weighted by the heat that each mode carries, and that of the free path needn't be the product of the other two. These medians follow whichever modes still carry the heat, so more scattering can raise them.", "The carriers' speed along a direction is only its part that way, and the figures that name no direction are of the mean.", "Branches are counted from the lowest at each wavevector.", "The phonons' mesh has 125 wavevectors, and a listed mode's share of the heat is that of all its equivalent wavevectors together. The modes nearest Γ also stand for the longer waves that the mesh misses, so their shares, and those of the lowest frequencies, depend on the mesh. The four-phonon rates are sampled at random, so the lifetime and share of a mode that is scattered mostly that way can be far off.", "Tunnelling between branches is in the conductivity, and is left out of the shares of the heat and of the medians.", "An element's sites are numbered in the order in which the structure lists them.", "The heat capacity and the diffusivity too are the vibrations' alone.", "Wavevectors q are in the reciprocal axes of the conventional cell.", "The remaining notes are on the crystal's structure and ground state.", "r²SCAN can choose the wrong magnetic order, or give one to a crystal that really has none."], "caution": "Some of these results are doubtful; see the notes after them.", "structure": {"cell": {"a": 7.265, "b": 7.116, "c": 10.059}, "sites": [["Rb", "4c", 0.03, 0.25, 0.369], ["Pd", "4c", 0.2121, 0.25, 0.7354], ["Al", "4a", 0, 0, 0], ["F", "4c", 0.0365, 0.25, 0.0126], ["F", "4c", 0.4509, 0.25, 0.8595], ["F", "8d", 0.1252, 0.5047, 0.8459], ["F", "8d", 0.2126, 0.5346, 0.0893]], "relaxed_in": "r²SCAN", "starting_structure": "a calculated one from the Materials Project"}, "values": {"conductivity_W_per_m_K": 1.1, "conductivity_by_axis_W_per_m_K": {"a": 0.76, "b": 1.7, "c": 0.79}, "isotopically_pure_conductivity_W_per_m_K": 1.1, "conductivity_in_100_nm_grains_W_per_m_K": 1.1, "conductivity_by_axis_within_one_100_nm_grain_W_per_m_K": {"a": 0.73, "b": 1.7, "c": 0.74}, "frequency_below_which_heat_is_carried_in_100_nm_grains_cm-1": {"50%": 204, "90%": 557}, "percent_of_heat_by_the_lowest_three_branches_in_100_nm_grains": 19, "lattice_thermal_diffusivity_mm2_per_s": 0.46, "isochoric_heat_capacity_MJ_per_m3_K": 2.38, "heat_carriers": {"median_free_path_nm": 1.1, "median_speed_km_per_s": 1.7, "median_lifetime_ps": 0.62, "percent_of_heat_capacity_that_carries_half_the_heat": 5.9}, "heat_carriers_along_the_best_direction": {"median_speed_km_per_s": 1.8, "median_lifetime_ps": 0.51, "percent_of_heat_capacity_that_carries_half_the_heat": 3.7}, "heat_carriers_along_the_worst_direction": {"median_speed_km_per_s": 1.1, "median_lifetime_ps": 0.77, "percent_of_heat_capacity_that_carries_half_the_heat": 2.6}, "frequency_below_which_heat_is_carried_cm-1": {"50%": 171, "90%": 557}, "percent_of_heat_by_frequency_cm-1": {"0 to 100": 38, "100 to 200": 14, "200 to 300": 9, "300 to 400": 10, "400 to 500": 10, "500 to 600": 15, "over 600": 5}, "percent_of_heat_by_branch": {"1": 11, "2": 7, "3": 4, "4": 5, "5": 1, "6": 2, "7 to 108": 71}, "modes_that_carry_the_most_heat": [{"branch": 1, "at": "q = (0, 0, 1/5)", "equivalent_wavevectors": 2, "frequency_cm-1": 15, "speed_km_per_s": 2.3, "lifetime_ps": 27, "percent_of_heat": 3.6}, {"branch": 4, "at": "q = (0, 0, 1/5)", "equivalent_wavevectors": 2, "frequency_cm-1": 27, "speed_km_per_s": 3.7, "lifetime_ps": 7.8, "percent_of_heat": 2.7}, {"branch": 1, "at": "q = (1/5, 0, 0)", "equivalent_wavevectors": 2, "frequency_cm-1": 21, "speed_km_per_s": 2.1, "lifetime_ps": 14, "percent_of_heat": 2.6}, {"branch": 2, "at": "q = (0, 1/5, 1/5)", "equivalent_wavevectors": 4, "frequency_cm-1": 31, "speed_km_per_s": 2.3, "lifetime_ps": 7.5, "percent_of_heat": 2.5}, {"branch": 1, "at": "q = (1/5, 0, 1/5)", "equivalent_wavevectors": 4, "frequency_cm-1": 22, "speed_km_per_s": 1.8, "lifetime_ps": 7.2, "percent_of_heat": 1.5}, {"branch": 1, "at": "q = (0, 1/5, 1/5)", "equivalent_wavevectors": 4, "frequency_cm-1": 27, "speed_km_per_s": 2.1, "lifetime_ps": 4.5, "percent_of_heat": 1.3}, {"branch": 1, "at": "q = (0, 1/5, 0)", "equivalent_wavevectors": 2, "frequency_cm-1": 23, "speed_km_per_s": 2.3, "lifetime_ps": 5.4, "percent_of_heat": 1.2}, {"branch": 2, "at": "q = (0, 1/5, 0)", "equivalent_wavevectors": 2, "frequency_cm-1": 28, "speed_km_per_s": 2.5, "lifetime_ps": 4.3, "percent_of_heat": 1.1}], "heat_capacity_weighted_anharmonic_linewidth_percent_of_frequency": 5.7, "cubic_forces_at_classical_thermal_displacements_percent_of_harmonic": 19, "four_phonon_percent_of_heat_carrying_phonons_scattering": 21, "tunnelling_percent_of_conductivity": 41}, "ground_state": {"method": "r²SCAN", "program": "dft", "energy_above_hull_meV_per_atom": 0, "magnetic_order": "antiferromagnetic"}, "notes_on_the_results": {"notes": ["The conductivity would be 19% higher without four-phonon scattering, and 1% lower in the relaxation-time approximation.", "Our own correction for the longest sound waves, which phono3py's mesh samples poorly, gives 4% of the conductivity.", "The grains' walls are taken to scatter every phonon. The conductivity in grains includes 0.44 W/(m K) of tunnelling, which was calculated again with the walls' scattering added to the modes' widths. The values by axis within one grain include tunnelling.", "Tunnelling isn't calculated again for the mean values without four-phonon scattering and with one isotope of each element, but is held at 0.44 W/(m K).", "By the fitted force constants, the lowest optical mode at Γ is 24 cm⁻¹, moving the atoms mostly along b, with 85% of its kinetic energy on Rb and 15% on F (12% on F2); and the lowest mode of the waves that double the cell, at q = (0, 0, 1/2), is 27 cm⁻¹, moving the atoms mostly along b, with 85% of its kinetic energy on Rb and 14% on F. Under 40 cm⁻¹ the fit can be off by tens of cm⁻¹, and can hide a weak instability. A mode can be low because its atoms are heavy, so these shares needn't show which atom is held most loosely.", "At 300 K its phonons are strongly damped. Heat then also shifts their frequencies, which is left out, and can change the value by a third or more.", "A separate calculation of its harmonic spectrum, by frozen waves, found no imaginary mode at its own wavevectors.", "The remaining notes are on the crystal's structure and ground state.", "Without a U, the gap in r²SCAN of a compound with moments on an open d shell can be several times too narrow."]}, "run_times": {"this_property": ["Drawing of randomly displaced supercells: 3 s on 4 vCPUs (AMD EPYC).", "r²SCAN single point, 44 runs (spin-polarised): from 24 s (108 atoms, 4 k-points) to 4.3 min (180 atoms, 12 k-points) on 16 vCPUs (AMD EPYC), summing to 57 min.", "PBEsol+U single point (36 atoms, 24 k-points, spin-polarised): 37 s on 4 vCPUs (AMD EPYC).", "PBEsol+U single point (36 atoms, 72 k-points, spin-polarised): 25 s on 16 vCPUs (AMD EPYC).", "PBEsol+U relaxation (36 atoms, 24 k-points, spin-polarised, 5 steps): 23 s on 16 vCPUs (AMD EPYC).", "PBEsol+U single point with band energies, 2 runs (36 atoms, 72 k-points, spin-polarised): 58 s (bands at 34 k-points) and 66 s (bands at 43 k-points) on 16 vCPUs (AMD EPYC).", "PBEsol+U DFPT permittivity and Born charges with their ground state (36 atoms, 36 k-points, further k-points of its own for the field's response, spin-polarised): 86 s on 16 vCPUs (AMD EPYC).", "phono3py and FourPhonon, phonon Boltzmann transport with three-phonon scattering and randomly sampled four-phonon processes, after a fit of force constants to given forces (36 atoms, 125 three-phonon q-points): 5.2 min on 16 vCPUs (AMD EPYC).", "Together these used 18 vCPU-hours."]}}